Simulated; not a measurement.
{"formula": "La3SbN", "space_group": "P6_3/mmc", "property": "Bader charges", "method": {"name": "r²SCAN+rVV10, with Bader's analysis of the density", "program": "our DFT code", "known_error": "In our tests on over 100 crystals, our DFT code's and VASP's mean charges of an element differed by 0.01 e in the median, and by about 0.3 e at most, in perchlorates, where our DFT code's match a calculation with all the electrons."}, "notes": ["A Bader charge is not an oxidation state: in a salt it's usually smaller, and in an alloy it also counts how the atoms share the space.", "Our own script averages the atoms' charges, and gives any maximum of the density on a bond between two like atoms of a non-metal or metalloid to those atoms.", "Electrons between the atoms, as in an electride, count as an atom's unless the density has a maximum there.", "The values leave out spin–orbit coupling."], "caution": "The crystal's structure or ground state is in some doubt; see the notes after the results.", "structure": {"cell": {"a": 7.067, "c": 5.951}, "sites": [["La", "6h", 0.8347, 0.6694, 0.25], ["Sb", "2c", "1/3", "2/3", 0.25], ["N", "2a", 0, 0, 0]], "relaxed_in": "r²SCAN+rVV10", "starting_structure": "a calculated one from the Alexandria database"}, "values": {"mean_charges_e": {"La": 1.21, "Sb": -1.89, "N": -1.75}, "mean_basin_volumes_Å3": {"La": 24.2, "Sb": 42.6, "N": 13.4}}, "ground_state": {"method": "r²SCAN+rVV10", "program": "our DFT code", "energy_above_hull_meV_per_atom": 20, "magnetic_order": "ferromagnetic", "kind_of_order_is_decided_in_this_method": false}, "notes_on_the_results": {"notes": ["The remaining notes are on the crystal's structure and ground state.", "The magnetic order is undecided, since a rougher run with opposed spins, which are slight within the atomic spheres, ended near or below parallel spins and wasn't followed up. DFT often gives a metal weak moments that the real one lacks, so this one's may not be real."]}, "run_times": {"this_property": ["Our DFT code, r²SCAN+rVV10 single point with Bader charges (10 atoms, 441 k-points, spin-polarised): 29 s on 16 vCPUs (AMD EPYC)."]}}